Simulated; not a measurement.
{"formula": "FeGa3", "space_group": "P4_2/mnm", "property": "relaxed structure and ground state", "method": {"name": "RPBE", "program": "dft", "in_general": "The crystal is relaxed with density functional theory in a plane-wave PAW code, using RPBE, a GGA functional, with spin. DFT starts from a learned potential's guess (PET-MAD or PET-OMat) where that lies near the starting structure, and from the starting structure too where the guess goes far. A few collinear magnetic orders are tried wherever a moment survives, and the relaxation keeps the starting symmetry unless such an order lowers it. All this is at 0 K, for perfectly ordered crystals, without zero-point energy, spin–orbit coupling, a Hubbard U or long-range dispersion forces."}, "structure": {"cell": {"a": 6.32, "c": 6.638}, "sites": [["Fe", "4f", 0.1567, 0.1567, 0], ["Ga", "4c", 0, 0.5, 0], ["Ga", "8j", 0.3441, 0.3441, 0.2632]], "relaxed_in": "RPBE", "starting_structure": "a measured one from the Crystallography Open Database", "before_relaxation": {"space_group": "P4_2/mnm", "cell": {"a": 6.263, "c": 6.555}, "sites": [["Fe", "4f", 0.1563, 0.1563, 0], ["Ga", "4c", 0, 0.5, 0], ["Ga", "8j", 0.3444, 0.3444, 0.262]]}}, "values": {"volume_Å3_per_atom": 16.57, "density_g_per_cm3": 6.64, "formation_energy_eV_per_atom": -0.205, "band_gap_eV": 0.48, "least_direct_gap_eV": 0.68, "magnetic_order": "none"}, "measured": ["Measured at an unlisted temperature: a = 6.263 Å and c = 6.555 Å (Häussermann et al., Journal of Solid State Chemistry 165, 94, 2002; COD 1534868). The relaxed volume is 3.1% larger. In the measured cell, the relaxed fractional coordinates put every atom within 0.01 Å of its measured place."], "notes_on_the_results": {"notes": ["Relaxed FeGa₃: space group P4_2/mnm, 16 atoms in the primitive cell, 16.57 Å³ per atom, 6.64 g/cm³", "Neighbours: Fe has 8 Ga (2 at 2.38, 2 at 2.42 and 4 at 2.52 Å) and 1 Fe at 2.80 Å. Ga1 has 2 Fe at 2.38 Å (180° apart) and 8 Ga (4 at 2.86 and 4 at 2.96 Å). Ga2 has 3 Fe (1 at 2.42 and 2 at 2.52 Å) and 5 Ga (1 at 2.79, 2 at 2.86 and 2 at 2.96 Å).", "Formation energy: −0.205 eV per atom, from ferromagnetic bcc Fe (space group Im-3m) and α-Ga (space group Cmce).", "Magnetism: no moments survive from a start with parallel spins.", "Band gap (RPBE): 0.48 eV, indirect, from a point near k = (0.5, 0.44, 0.5) to a point near k = (0, 0, 0.39). The least direct gap is 0.68 eV, at a point near k = (0, 0, 0.37). Here k is in the reciprocal axes of the conventional cell."]}, "run_times": {"this_calculation": ["RPBE single point, 3 runs (16 atoms): from 10 s (150 k-points) to 33 s (36 k-points, spin-polarised) on 4 vCPUs (AMD EPYC), summing to 56 s.", "RPBE relaxation (16 atoms, 5×5×5 k-mesh, 5 steps): 39 s on 4 vCPUs (AMD EPYC).", "RPBE single point with band energies, 3 runs (16 atoms, 5×5×5 k-mesh): from 13 s (bands at 11 k-points) to 22 s (bands at 59 k-points) on 4 vCPUs (AMD EPYC), summing to 49 s.", "Together these used 9.6 vCPU-minutes."]}}